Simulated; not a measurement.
{"formula": "CsMnUTe3", "space_group": "Cmcm", "property": "band gap", "method": {"name": "HSE06, without phonons or spin–orbit coupling", "program": "dft", "known_error": "We have no test on such magnets, and in our tests on four magnetic dioxides of actinides HSE06 missed the measured gap by 0.3 eV on average."}, "notes": ["The least direct gap is taken within one spin.", "HSE06 can hold up moments and open a false gap in a compound that is really a metal, as many with one d electron or a mixed valence are.", "HSE06 with spin–orbit coupling isn't set up here for magnets.", "Spin–orbit coupling, which is left out, splits a partly filled f shell, and may change this gap markedly.", "Coordinates of k are in the reciprocal axes of the conventional cell.", "The remaining notes are on the crystal's structure and ground state.", "A partly filled 5f shell has several states in r²SCAN, and a calculation can end in one that is up to 0.1 eV per atom above the lowest, with another gap and another ranking of the magnetic orders. In our tests, r²SCAN's volumes for metals with moments on uranium ran from 4% too small to 7% too large.", "DFT can miss strong correlation in the 5f bands of uranium, so the real states at the Fermi level may be quite different.", "r²SCAN+rVV10 can give a metal moments that are too large, or that the real one lacks, and can choose the wrong order."], "caution": "The crystal's structure or ground state is in some doubt; see the notes after the results.", "values": {"band_gap_eV": 0.57, "gap_type": "indirect", "valence_top_at": "Γ", "conduction_bottom_at": "zone-boundary point k = (0.5, 0.5, 0)", "least_direct_gap_eV": 0.83, "least_direct_gap_at": "zone-boundary point k = (0, 1, 0)", "band_gap_with_spin_orbit_eV": null}, "structure": {"cell": {"a": 4.465, "b": 16.75, "c": 11.872}, "sites": [["Cs", "4c", 0, 0.2581, 0.25], ["Mn", "4c", 0, 0.54, 0.25], ["U", "4a", 0, 0, 0], ["Te", "4c", 0, 0.9415, 0.25], ["Te", "8f", 0, 0.3735, 0.5577]], "relaxed_in": "r²SCAN+rVV10", "starting_structure": "a calculated one from the Open Quantum Materials Database"}, "ground_state": {"method": "r²SCAN+rVV10", "program": "dft", "energy_above_hull_meV_per_atom": 0, "band_gap_eV": 0.0, "band_gap_with_spin_orbit_eV": 0.0, "magnetic_order": "ferrimagnetic", "kind_of_order_is_decided_in_this_method": false}, "notes_on_the_results": {"notes": ["Both edges belong to the minority spin.", "The structure was relaxed as a metal's, since r²SCAN+rVV10 leaves it no gap.", "The remaining notes are on the crystal's structure and ground state.", "The ground state's moments on uranium are the spins alone, without the orbital moments that spin–orbit coupling brings. The real moments on uranium, and their order, may be quite different, and in many such metals they vanish.", "The magnetic order is undecided, since the lowest states are too close to rank with confidence."]}, "run_times": {"this_property": ["HSE06 single point with band energies, 3 runs (12 atoms, 48 k-points, spin-polarised): from 7.9 min to 14 min (both of those: bands at 3 k-points) on 32 vCPUs (Intel Xeon), summing to 33 min.", "PBEsol+U single point, 2 runs (12 atoms, 10 k-points, spin-polarised): 28 to 69 s each on 4 vCPUs (Intel Xeon).", "PBEsol+U search for the lowest filling of the orbitals (12 atoms, 10 k-points, spin-polarised, light settings): 4.5 min on 4 vCPUs (Intel Xeon).", "Together these used 18 vCPU-hours."]}}